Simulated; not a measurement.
{"material": "amorphous SiO₂/largely crystalline HfO₂ with an oxide layer of 75% Ge and 25% Al", "family": "dipole layers between amorphous silica and largely crystalline hafnia", "design": {"dopant": "Ge", "codopant": "Al", "share": 25}, "added_cations_1e14_per_cm2": {"Al": 1.81, "Ge": 5.44}, "method": "Learned potentials made this structure. NEP89 quenched the two films, and PET-MAD relaxed them, and then, with every mass set to 25 u, melted the middle of the stack at 5000 K, held it at 3200 K for 4.5 ps, cooled it to 1400 K in 9 ps and then to 100 K, and relaxed it. r²SCAN at 500 eV (PAW, Γ point, dipole correction) then relaxed it for up to 12 steps, towards 0.12 eV/Å. Atoms tagged 0 stayed where the potentials put them, and those tagged 2 moved as one body. The undoped stacks' and crystalline oxides' values were calculated beforehand in the DFT code, with the same PAW files. A threshold shift is the vacuum step of a blank, which is the same stack with a layer of HfO₂, less this stack's.", "check_against_measurements": "This method missed its check: for six elements, differences between mean shifts were 0.32 V off, where 0.25 was allowed and predicting no change gives 0.44. That supports a large change's direction, and not its size. The other quantities are unchecked. Measured with Al alone, in other stacks: +40 mV for each 10¹⁴/cm² (Suarez-Segovia et al., IEEE Electron Device Letters), and +0.12 V for 0.56 nm of its oxide (Zheng et al., IEEE Transactions on Electron Devices, 2022). No measured shift was compared for Ge.", "limits": "There is no silicon channel, gate metal or fixed charge, and the layer was put at the interface by hand. The potentials have no explicit long-range electrostatics. PET-MAD's energies favour large dipoles more than r²SCAN's do, so it probably exaggerates differences between layers. The slab's free faces can set its gap. The melt's height is fixed by an assumed volume for each oxide, which the added thickness mostly repeats.", "note": "This is one small glass. Its step scatters from glass to glass by 0.6 to 1.2 V, depending on the layer, so only the mean of many is a prediction. A state's shares are as the DFT code divides it among the atoms, and another division would give other shares.", "zero_of_the_shifts": "The blank only adds HfO₂ to HfO₂, which should shift nothing, yet its vacuum step lies 0.26 ± 0.05 V from that of the stack with no layer, for an unknown cause. So the zero of these shifts is unsure by about that much, and those from the blank were mostly more negative than the measured ones.", "threshold_shift_of_all_cells_V": {"mean": 0.017, "standard_error": 0.077, "cells": 126, "mean_from_the_stack_with_no_layer": 0.277}, "r2SCAN": {"vacuum_step_hafnia_less_silica_eV": -1.279, "slab_gap_eV": 4.099, "highest_filled_state_shares": {"O": 0.95, "Si": 0.0, "Hf": 0.05, "Ge": 0.0, "Al": 0.0}, "lowest_empty_state_shares": {"O": 0.54, "Si": 0.0, "Hf": 0.25, "Ge": 0.2, "Al": 0.01}, "threshold_shift_V": 0.395, "largest_force_left_eV_per_angstrom": 0.083, "dopants": {"Al": {"effective_coordination_number": 3.95, "oxygen_bond_angstrom": 1.765, "share_of_its_oxygens_on_Si": 0.25, "share_of_its_oxygens_on_Hf": 0.75}, "Ge": {"effective_coordination_number": 4.11, "oxygen_bond_angstrom": 1.755, "share_of_its_oxygens_on_Si": 0.22, "share_of_its_oxygens_on_Hf": 0.7}}, "Si_O_Si_bridges": 43, "oxygens_on_one_Si": 10, "O_O_bonds": 0}, "structure_from_the_learned_potentials": {"cell_angstrom": [10.5, 10.5, 29.0], "elements": "O Si O O O O Si O O O Si O O Si O O Si Si Si O O Si O O O Si Si O Si O O O Si O O Si Si O O Si O Si O Si O O O O Si Si O O Si O O Si O O Si O O O O O O O Si O O O Si O O O Hf O O O O O Hf O O Hf O O Hf O O O Hf O O O Hf O O O Hf O Hf O O O O O O O O O O O Hf O O Hf Hf Hf O O Hf O O Hf Hf Hf Hf Hf Hf Hf O O O Hf Hf Hf O O O O O O Hf O O O Ge O O O Ge O O O O Ge O O Ge O Ge O O Al O Al Ge", "tags": "01001000101100110111010010110011010010011000100000010010000101110110111111221222111211221221211221211122211212222211212222212122211111112111121211111111111111111111111", "positions_angstrom": [[7.891, 5.193, 6.398], [9.468, 1.854, 10.491], [6.822, 0.282, 8.127], [1.609, 0.13, 8.078], [1.781, 1.588, 10.375], [0.536, 1.276, 5.956], [8.693, 3.921, 7.062], [8.406, 7.182, 8.099], [5.664, 9.819, 12.294], [0.491, 7.145, 7.991], [9.057, 4.57, 10.168], [7.97, 1.884, 9.871], [2.058, 3.404, 5.448], [9.74, 7.282, 9.038], [9.575, 6.068, 10.107], [6.864, 8.808, 10.118], [4.563, 2.6, 8.336], [1.148, 7.812, 11.07], [3.76, 6.276, 15.854], [7.73, 4.509, 11.049], [5.439, 8.671, 7.831], [6.63, 8.609, 11.733], [3.94, 5.146, 5.309], [1.858, 6.798, 5.718], [1.049, 6.235, 11.712], [4.308, 0.776, 6.008], [2.33, 5.261, 11.445], [1.357, 8.643, 12.447], [6.03, 9.64, 8.981], [7.02, 7.79, 5.925], [6.254, 1.834, 11.67], [3.783, 1.31, 11.984], [7.302, 1.797, 8.394], [10.35, 8.327, 10.165], [4.41, 7.724, 5.563], [0.564, 7.515, 6.395], [4.941, 6.15, 11.422], [9.622, 7.086, 5.767], [4.414, 2.258, 5.259], [2.988, 2.389, 11.064], [9.587, 1.048, 11.88], [1.221, 1.483, 8.88], [6.127, 2.892, 8.434], [3.434, 6.524, 6.045], [2.574, 5.253, 9.823], [3.928, 3.719, 7.382], [5.436, 10.142, 5.65], [4.317, 1.161, 7.599], [8.194, 6.815, 6.518], [3.628, 3.622, 5.793], [8.135, 2.38, 7.11], [9.757, 7.485, 14.309], [0.884, 2.815, 6.377], [3.536, 6.479, 7.655], [10.164, 1.226, 9.184], [1.424, 10.497, 6.456], [8.848, 4.271, 8.622], [2.868, 0.084, 5.72], [5.616, 8.594, 6.214], [10.013, 3.384, 10.747], [0.703, 9.109, 6.137], [5.186, 4.551, 11.386], [2.411, 3.687, 11.87], [5.033, 0.057, 9.936], [10.112, 3.799, 6.288], [3.949, 2.729, 9.807], [3.267, 6.614, 9.239], [1.507, 2.741, 7.893], [4.752, 6.706, 9.905], [5.998, 7.154, 12.104], [5.175, 0.635, 11.467], [2.386, 7.806, 9.963], [4.49, 8.594, 19.214], [6.401, 1.12, 20.049], [10.057, 0.672, 22.212], [8.309, 10.056, 21.925], [1.741, 0.756, 18.01], [6.557, 9.734, 23.736], [8.308, 7.332, 21.733], [8.305, 2.083, 21.725], [5.553, 3.529, 15.022], [2.889, 3.37, 19.282], [8.712, 10.284, 17.502], [4.806, 8.587, 23.314], [1.09, 5.569, 18.229], [9.11, 10.37, 14.42], [1.306, 8.588, 23.317], [1.306, 4.81, 21.927], [6.706, 4.234, 16.424], [4.806, 10.057, 21.922], [8.306, 3.334, 23.311], [8.046, 2.264, 17.922], [8.307, 4.808, 21.925], [8.055, 8.681, 12.467], [8.098, 7.405, 19.363], [3.058, 2.041, 23.681], [3.061, 7.293, 23.69], [1.188, 1.36, 13.975], [6.556, 5.921, 22.216], [9.994, 6.09, 20.127], [3.597, 10.083, 18.309], [10.155, 0.63, 19.951], [4.804, 4.809, 21.926], [6.553, 7.293, 23.684], [6.556, 2.042, 23.679], [3.733, 5.727, 17.482], [4.649, 7.588, 15.909], [4.803, 7.334, 21.73], [5.54, 9.874, 17.107], [4.804, 2.083, 21.725], [10.053, 2.04, 23.684], [1.306, 10.058, 21.924], [3.056, 0.672, 22.21], [1.303, 7.336, 21.735], [3.204, 0.81, 20.069], [0.257, 9.799, 17.543], [8.308, 8.586, 23.316], [1.938, 1.602, 15.851], [3.055, 9.734, 23.737], [1.303, 2.085, 21.727], [4.805, 3.334, 23.311], [10.058, 9.733, 23.74], [10.054, 7.291, 23.693], [1.267, 7.261, 19.561], [10.056, 5.924, 22.219], [1.385, 1.916, 19.614], [1.305, 3.336, 23.313], [6.558, 0.671, 22.209], [3.055, 5.924, 22.218], [8.509, 1.294, 16.053], [6.71, 3.771, 13.516], [10.438, 3.228, 19.284], [6.483, 1.503, 15.593], [8.19, 0.532, 19.332], [4.882, 6.75, 19.262], [4.792, 2.365, 19.659], [6.556, 4.482, 23.739], [5.938, 3.9, 19.099], [9.073, 2.406, 14.481], [7.597, 9.201, 19.641], [10.498, 1.176, 16.435], [10.056, 4.481, 23.741], [1.145, 7.934, 14.342], [3.054, 4.482, 23.741], [4.358, 5.063, 14.986], [4.069, 2.11, 15.199], [6.527, 3.55, 11.832], [6.593, 6.235, 20.17], [3.004, 6.254, 20.036], [2.002, 3.371, 16.663], [7.269, 3.859, 17.984], [4.574, 1.52, 17.88], [2.275, 6.62, 15.275], [3.497, 6.158, 12.18], [8.523, 5.12, 18.237], [4.943, 0.822, 16.191], [1.944, 8.808, 18.539], [3.295, 10.487, 16.213], [10.117, 4.827, 18.886], [0.873, 9.162, 15.828], [8.506, 8.689, 14.147], [6.583, 7.281, 17.924], [7.275, 8.546, 15.303], [6.104, 8.282, 16.532], [10.008, 8.096, 18.626], [2.518, 4.468, 17.893], [10.011, 1.26, 13.563]]}, "structure_after_r2SCAN": {"cell_angstrom": [10.5, 10.5, 29.0], "elements": "O Si O O O O Si O O O Si O O Si O O Si Si Si O O Si O O O Si Si O Si O O O Si O O Si Si O O Si O Si O Si O O O O Si Si O O Si O O Si O O Si O O O O O O O Si O O O Si O O O Hf O O O O O Hf O O Hf O O Hf O O O Hf O O O Hf O O O Hf O Hf O O O O O O O O O O O Hf O O Hf Hf Hf O O Hf O O Hf Hf Hf Hf Hf Hf Hf O O O Hf Hf Hf O O O O O O Hf O O O Ge O O O Ge O O O O Ge O O Ge O Ge O O Al O Al Ge", "tags": "01001000101100110111010010110011010010011000100000010010000101110110111111221222111211221221211221211122211212222211212222212122211111112111121211111111111111111111111", "positions_angstrom": [[7.891, 5.193, 6.398], [9.478, 1.847, 10.466], [6.822, 0.282, 8.127], [1.609, 0.13, 8.078], [1.761, 1.602, 10.38], [0.536, 1.276, 5.956], [8.693, 3.921, 7.062], [8.406, 7.182, 8.099], [5.689, 9.842, 12.282], [0.491, 7.145, 7.991], [9.089, 4.568, 10.161], [7.976, 1.895, 9.863], [2.058, 3.404, 5.448], [9.74, 7.282, 9.038], [9.64, 6.053, 10.096], [6.884, 8.824, 10.103], [4.563, 2.6, 8.336], [1.147, 7.862, 11.046], [3.789, 6.218, 15.731], [7.768, 4.521, 11.047], [5.439, 8.671, 7.831], [6.649, 8.63, 11.715], [3.94, 5.146, 5.309], [1.858, 6.798, 5.718], [1.088, 6.3, 11.742], [4.308, 0.776, 6.008], [2.347, 5.295, 11.45], [1.375, 8.735, 12.388], [6.03, 9.64, 8.981], [7.02, 7.79, 5.925], [6.213, 1.855, 11.573], [3.767, 1.302, 11.971], [7.302, 1.797, 8.394], [10.325, 8.346, 10.157], [4.41, 7.724, 5.563], [0.564, 7.515, 6.395], [4.961, 6.184, 11.388], [9.622, 7.086, 5.767], [4.414, 2.258, 5.259], [2.976, 2.396, 11.063], [9.604, 1.013, 11.83], [1.221, 1.483, 8.88], [6.127, 2.892, 8.434], [3.434, 6.524, 6.045], [2.57, 5.297, 9.828], [3.928, 3.719, 7.382], [5.436, 10.142, 5.65], [4.317, 1.161, 7.599], [8.194, 6.815, 6.518], [3.628, 3.622, 5.793], [8.135, 2.38, 7.11], [9.815, 7.464, 14.184], [0.884, 2.815, 6.377], [3.536, 6.479, 7.655], [10.159, 1.232, 9.148], [1.424, 10.497, 6.456], [8.848, 4.271, 8.622], [2.868, 0.084, 5.72], [5.616, 8.594, 6.214], [10.033, 3.371, 10.732], [0.703, 9.109, 6.137], [5.216, 4.593, 11.264], [2.421, 3.713, 11.856], [5.002, 0.027, 9.923], [10.112, 3.799, 6.288], [3.936, 2.721, 9.801], [3.258, 6.652, 9.229], [1.507, 2.741, 7.893], [4.737, 6.782, 9.895], [6.02, 7.175, 12.085], [5.157, 0.633, 11.44], [2.369, 7.848, 9.93], [4.478, 8.525, 19.067], [6.411, 1.104, 19.927], [10.067, 0.654, 22.084], [8.32, 10.038, 21.797], [1.767, 0.735, 17.884], [6.568, 9.716, 23.609], [8.318, 7.314, 21.605], [8.315, 2.064, 21.598], [5.547, 3.456, 14.929], [2.909, 3.353, 19.175], [8.707, 10.277, 17.388], [4.816, 8.568, 23.186], [1.103, 5.561, 18.082], [9.144, 10.346, 14.354], [1.316, 8.57, 23.19], [1.316, 4.791, 21.8], [6.725, 4.177, 16.3], [4.816, 10.039, 21.795], [8.316, 3.315, 23.184], [8.058, 2.263, 17.836], [8.317, 4.789, 21.798], [8.089, 8.697, 12.406], [8.105, 7.381, 19.248], [3.068, 2.023, 23.553], [3.071, 7.274, 23.562], [1.216, 1.342, 13.893], [6.567, 5.903, 22.089], [10.016, 6.051, 20.002], [3.61, 10.038, 18.194], [10.172, 0.61, 19.819], [4.814, 4.791, 21.798], [6.563, 7.275, 23.557], [6.566, 2.023, 23.552], [3.76, 5.696, 17.366], [4.72, 7.5, 15.738], [4.813, 7.315, 21.602], [5.54, 9.804, 16.981], [4.814, 2.064, 21.598], [10.063, 2.022, 23.556], [1.316, 10.04, 21.797], [3.066, 0.654, 22.083], [1.313, 7.317, 21.607], [3.222, 0.787, 19.943], [0.255, 9.783, 17.444], [8.318, 8.567, 23.188], [1.97, 1.571, 15.772], [3.065, 9.716, 23.61], [1.313, 2.067, 21.6], [4.815, 3.315, 23.184], [10.068, 9.714, 23.613], [10.064, 7.272, 23.566], [1.281, 7.241, 19.443], [10.066, 5.905, 22.092], [1.402, 1.896, 19.481], [1.315, 3.318, 23.186], [6.568, 0.652, 22.082], [3.065, 5.906, 22.09], [8.525, 1.309, 15.97], [6.691, 3.741, 13.432], [10.474, 3.222, 19.141], [6.493, 1.438, 15.49], [8.193, 0.497, 19.22], [4.896, 6.689, 19.129], [4.803, 2.333, 19.531], [6.566, 4.464, 23.611], [5.919, 3.893, 18.963], [9.089, 2.391, 14.387], [7.583, 9.172, 19.517], [10.511, 1.147, 16.348], [10.066, 4.463, 23.614], [1.194, 7.919, 14.247], [3.064, 4.464, 23.613], [4.334, 4.968, 14.888], [4.069, 2.046, 15.091], [6.518, 3.562, 11.746], [6.605, 6.206, 20.05], [3.004, 6.216, 19.906], [2.026, 3.341, 16.577], [7.272, 3.853, 17.874], [4.602, 1.48, 17.753], [2.306, 6.596, 15.18], [3.535, 6.167, 12.176], [8.534, 5.108, 18.11], [4.951, 0.756, 16.075], [1.933, 8.808, 18.453], [3.301, 10.426, 16.106], [10.136, 4.817, 18.735], [0.885, 9.126, 15.741], [8.564, 8.665, 14.075], [6.592, 7.229, 17.81], [7.348, 8.479, 15.233], [6.132, 8.225, 16.416], [10.01, 8.075, 18.526], [2.536, 4.451, 17.792], [10.04, 1.227, 13.507]]}, "run_times": ["melt and quench of 2 cells with the learned potential PET-MAD, 64 runs (167 atoms): 1,915 to 5,042 s each on 4 vCPUs (AMD EPYC, Intel Xeon).", "r²SCAN relaxation, 128 runs (167 atoms): 102 to 1,306 s each on 16 vCPUs (AMD EPYC, Intel Xeon).", "HSE06 single point, 4 runs (167 atoms): 376 to 426 s each on 16 vCPUs (AMD EPYC)."]}